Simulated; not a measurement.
{"material": "amorphous SiO₂/largely crystalline HfO₂ with an oxide layer of 50% Cs and 50% Nb", "family": "dipole layers between amorphous silica and largely crystalline hafnia", "design": {"dopant": "Cs", "codopant": "Nb", "share": 50}, "added_cations_1e14_per_cm2": {"Cs": 3.63, "Nb": 3.63}, "method": "Learned potentials made this structure. NEP89 quenched the two films, and PET-MAD relaxed them, and then, with every mass set to 25 u, melted the middle of the stack at 5000 K, held it at 3200 K for 4.5 ps, cooled it to 1400 K in 9 ps and then to 100 K, and relaxed it. r²SCAN at 500 eV (PAW, Γ point, dipole correction) then relaxed it for up to 12 steps, towards 0.12 eV/Å. Atoms tagged 0 stayed where the potentials put them, and those tagged 2 moved as one body. The undoped stacks' and crystalline oxides' values were calculated beforehand in the DFT code, with the same PAW files. A threshold shift is the vacuum step of a blank, which is the same stack with a layer of HfO₂, less this stack's.", "check_against_measurements": "This method missed its check: for six elements, differences between mean shifts were 0.32 V off, where 0.25 was allowed and predicting no change gives 0.44. That supports a large change's direction, and not its size. The other quantities are unchecked. No measured shift was compared for Cs. No measured shift was compared for Nb.", "limits": "There is no silicon channel, gate metal or fixed charge, and the layer was put at the interface by hand. The potentials have no explicit long-range electrostatics. PET-MAD's energies favour large dipoles more than r²SCAN's do, so it probably exaggerates differences between layers. The slab's free faces can set its gap. The melt's height is fixed by an assumed volume for each oxide, which the added thickness mostly repeats.", "note": "This is one small glass. Its step scatters from glass to glass by 0.6 to 1.2 V, depending on the layer, so only the mean of many is a prediction. A state's shares are as the DFT code divides it among the atoms, and another division would give other shares.", "zero_of_the_shifts": "The blank only adds HfO₂ to HfO₂, which should shift nothing, yet its vacuum step lies 0.26 ± 0.05 V from that of the stack with no layer, for an unknown cause. So the zero of these shifts is unsure by about that much, and those from the blank were mostly more negative than the measured ones.", "threshold_shift_of_all_cells_V": {"mean": -1.12, "standard_error": 0.103, "cells": 126, "mean_from_the_stack_with_no_layer": -0.86}, "r2SCAN": {"vacuum_step_hafnia_less_silica_eV": -0.469, "slab_gap_eV": 3.376, "highest_filled_state_shares": {"O": 0.91, "Si": 0.05, "Hf": 0.0, "Nb": 0.0, "Cs": 0.03}, "lowest_empty_state_shares": {"O": 0.32, "Si": 0.0, "Hf": 0.05, "Nb": 0.63, "Cs": 0.0}, "threshold_shift_V": -1.437, "largest_force_left_eV_per_angstrom": 0.139, "dopants": {"Cs": {"effective_coordination_number": 6.02, "oxygen_bond_angstrom": 3.18, "share_of_its_oxygens_on_Si": 0.45, "share_of_its_oxygens_on_Hf": 0.41}, "Nb": {"effective_coordination_number": 4.94, "oxygen_bond_angstrom": 1.944, "share_of_its_oxygens_on_Si": 0.0, "share_of_its_oxygens_on_Hf": 0.82}}, "Si_O_Si_bridges": 48, "oxygens_on_one_Si": 1, "O_O_bonds": 0}, "structure_from_the_learned_potentials": {"cell_angstrom": [10.5, 10.5, 30.0], "elements": "O O O O O Si O Si O O O O Si O Si O Si O Si O O O O Si O Si Si Si O Si O O O Si O Si Si O Si Si O O Si O O Si O Si O O O O O O O Si Si O O O O Si O O O O O O Si O O Si O Hf O O O O Hf Hf O O Hf O O Hf O O Hf O Hf O O O O O Hf O Hf O O O O O O O Hf O O O Hf Hf Hf O O Hf O Hf Hf O O O Hf Hf Hf O O O O O O Hf Hf Hf O O Hf O O O O O O Hf Nb Cs Nb O O Nb O Nb Cs Cs O O O O O O O Cs O O", "tags": "00010111010101100110000000010110111000000010110111001100010111111011110112222121121122112121222212112222122121122112121222111122211211121111121211111111111111111111", "positions_angstrom": [[1.98, 3.914, 7.817], [7.871, 2.614, 7.935], [5.545, 5.747, 6.439], [4.872, 7.604, 10.036], [4.013, 0.08, 5.859], [1.272, 1.154, 11.927], [3.418, 5.589, 10.043], [0.812, 4.396, 11.695], [9.98, 6.447, 5.057], [8.372, 2.516, 12.537], [4.756, 4.007, 8.206], [5.368, 1.335, 11.233], [0.583, 4.335, 8.546], [6.493, 9.537, 10.154], [3.212, 9.368, 11.788], [0.914, 9.46, 8.796], [7.845, 2.907, 6.32], [0.739, 2.777, 11.972], [2.076, 10.499, 9.362], [8.814, 4.104, 5.799], [8.344, 1.584, 5.484], [6.611, 7.559, 8.116], [1.002, 4.284, 5.403], [5.262, 9.753, 6.475], [1.362, 9.98, 6.283], [8.335, 0.04, 6.007], [10.143, 5.045, 5.898], [8.723, 1.095, 11.825], [5.351, 8.254, 5.851], [5.679, 4.721, 12.074], [10.169, 0.545, 12.292], [2.798, 0.661, 8.11], [9.772, 4.866, 12.247], [6.02, 10.371, 11.471], [2.901, 1.666, 12.457], [9.176, 7.733, 5.696], [5.084, 4.227, 6.637], [10.095, 8.07, 6.992], [2.203, 3.553, 6.229], [0.196, 9.522, 7.348], [6.27, 3.27, 6.069], [4.989, 9.603, 8.062], [4.148, 2.319, 11.701], [9.394, 0.018, 7.262], [8.669, 1.306, 10.192], [4.308, 4.277, 9.691], [2.123, 1.965, 5.924], [3.969, 6.731, 11.064], [7.461, 0.086, 12.254], [4.86, 3.443, 12.697], [6.756, 10.362, 6.346], [8.835, 9.25, 5.078], [2.931, 7.757, 11.765], [4.79, 9.612, 12.3], [10.26, 2.956, 8.719], [2.582, 0.539, 6.511], [6.294, 7.138, 6.569], [3.243, 9.786, 10.209], [7.734, 7.048, 5.888], [4.879, 6.11, 12.275], [8.365, 3.872, 10.283], [8.448, 4.008, 11.906], [7.208, 4.836, 12.577], [1.864, 5.196, 12.519], [1.329, 1.034, 10.296], [10.331, 5.324, 7.5], [5.723, 4.466, 10.478], [0.747, 4.869, 10.069], [8.776, 2.653, 9.276], [3.577, 2.995, 10.341], [3.7, 4.014, 5.821], [5.724, 8.568, 9.09], [5.026, 7.862, 16.199], [1.825, 7.392, 23.415], [5.323, 0.71, 24.943], [0.075, 1.023, 23.116], [5.322, 3.517, 24.881], [5.372, 5.496, 17.975], [8.826, 2.142, 23.41], [4.057, 5.235, 21.128], [8.821, 2.22, 21.309], [1.823, 0.71, 24.938], [3.69, 8.631, 20.551], [8.174, 9.807, 19.897], [5.326, 8.77, 24.889], [5.326, 7.394, 23.42], [8.708, 7.606, 21.382], [1.895, 7.69, 21.321], [3.576, 10.058, 24.514], [7.245, 3.254, 18.706], [0.077, 10.06, 24.512], [8.671, 4.663, 20.779], [3.574, 1.024, 23.123], [8.825, 5.957, 24.94], [5.32, 5.956, 24.943], [7.079, 8.802, 22.938], [9.456, 2.328, 17.285], [0.075, 6.276, 23.121], [7.073, 3.241, 20.733], [0.787, 1.646, 16.716], [1.823, 5.956, 24.936], [3.574, 6.277, 23.12], [1.821, 3.517, 24.876], [7.074, 6.278, 23.128], [2.961, 1.196, 18.73], [3.568, 3.546, 22.926], [0.072, 4.806, 24.505], [3.04, 9.976, 16.534], [0.074, 8.797, 22.935], [8.51, 0.674, 17.395], [10.433, 3.408, 20.777], [3.571, 4.806, 24.507], [5.324, 2.142, 23.414], [10.407, 7.952, 19.38], [1.887, 10.044, 12.418], [7.076, 10.06, 24.519], [5.387, 2.097, 21.282], [1.824, 2.142, 23.407], [6.88, 8.689, 20.761], [1.828, 8.768, 24.884], [8.823, 3.518, 24.879], [0.07, 3.548, 22.922], [9.078, 6.354, 19.883], [9.18, 9.489, 18.162], [0.642, 9.199, 20.83], [10.191, 3.022, 18.913], [7.073, 3.551, 22.928], [7.075, 1.027, 23.129], [8.826, 8.769, 24.892], [5.854, 4.821, 20.867], [7.727, 8.546, 17.055], [7.073, 4.807, 24.512], [6.675, 4.078, 17.024], [3.464, 1.49, 20.613], [5.069, 7.258, 21.307], [8.83, 0.711, 24.94], [3.803, 4.265, 18.162], [1.725, 2.357, 21.288], [9.96, 5.94, 17.924], [2.192, 6.997, 16.961], [3.695, 3.525, 19.955], [3.583, 8.8, 22.933], [4.874, 3.25, 16.776], [8.826, 7.396, 23.42], [6.396, 7.266, 17.434], [9.788, 6.438, 15.017], [1.541, 0.236, 17.711], [2.456, 8.904, 18.872], [3.176, 5.999, 19.462], [1.225, 6.012, 18.466], [1.878, 4.479, 17.625], [3.469, 8.333, 17.289], [10.316, 7.809, 11.116], [2.445, 3.518, 14.736], [5.204, 9.901, 20.741], [0.312, 0.089, 19.261], [4.89, 8.212, 18.666], [0.603, 5.354, 20.193], [7.246, 5.948, 16.407], [8.274, 3.332, 16.073], [7.299, 7.175, 19.271], [6.104, 0.352, 15.469], [0.343, 9.436, 16.972], [2.383, 10.236, 21.04]]}, "structure_after_r2SCAN": {"cell_angstrom": [10.5, 10.5, 30.0], "elements": "O O O O O Si O Si O O O O Si O Si O Si O Si O O O O Si O Si Si Si O Si O O O Si O Si Si O Si Si O O Si O O Si O Si O O O O O O O Si Si O O O O Si O O O O O O Si O O Si O Hf O O O O Hf Hf O O Hf O O Hf O O Hf O Hf O O O O O Hf O Hf O O O O O O O Hf O O O Hf Hf Hf O O Hf O Hf Hf O O O Hf Hf Hf O O O O O O Hf Hf Hf O O Hf O O O O O O Hf Nb Cs Nb O O Nb O Nb Cs Cs O O O O O O O Cs O O", "tags": "00010111010101100110000000010110111000000010110111001100010111111011110112222121121122112121222212112222122121122112121222111122211211121111121211111111111111111111", "positions_angstrom": [[1.98, 3.914, 7.817], [7.871, 2.614, 7.935], [5.545, 5.747, 6.439], [4.908, 7.638, 10.078], [4.013, 0.08, 5.859], [1.344, 1.237, 11.952], [3.456, 5.645, 10.003], [0.869, 4.445, 11.66], [9.98, 6.447, 5.057], [8.446, 2.566, 12.56], [4.756, 4.007, 8.206], [5.399, 1.365, 11.243], [0.583, 4.335, 8.546], [6.518, 9.584, 10.14], [3.273, 9.4, 11.793], [0.914, 9.46, 8.796], [7.845, 2.907, 6.32], [0.787, 2.836, 11.919], [2.075, 10.496, 9.367], [8.814, 4.104, 5.799], [8.344, 1.584, 5.484], [6.611, 7.559, 8.116], [1.002, 4.284, 5.403], [5.262, 9.753, 6.475], [1.362, 9.98, 6.283], [8.335, 0.04, 6.007], [10.143, 5.045, 5.898], [8.786, 1.136, 11.841], [5.351, 8.254, 5.851], [5.752, 4.756, 12.041], [10.239, 0.618, 12.354], [2.798, 0.661, 8.11], [9.842, 4.907, 12.204], [6.073, 10.41, 11.482], [2.931, 1.753, 12.496], [9.176, 7.733, 5.696], [5.084, 4.227, 6.637], [10.095, 8.07, 6.992], [2.203, 3.553, 6.229], [0.196, 9.522, 7.348], [6.27, 3.27, 6.069], [4.989, 9.603, 8.062], [4.193, 2.359, 11.733], [9.394, 0.018, 7.262], [8.723, 1.326, 10.208], [4.332, 4.317, 9.689], [2.123, 1.965, 5.924], [3.983, 6.749, 11.082], [7.527, 0.13, 12.24], [4.96, 3.476, 12.686], [6.756, 10.362, 6.346], [8.835, 9.25, 5.078], [2.985, 7.792, 11.827], [4.844, 9.634, 12.276], [10.26, 2.956, 8.719], [2.582, 0.539, 6.511], [6.294, 7.138, 6.569], [3.236, 9.765, 10.205], [7.734, 7.048, 5.888], [4.908, 6.117, 12.286], [8.365, 3.875, 10.282], [8.521, 4.054, 11.896], [7.272, 4.883, 12.542], [1.973, 5.291, 12.359], [1.364, 1.032, 10.324], [10.331, 5.324, 7.5], [5.76, 4.533, 10.445], [0.766, 4.902, 10.035], [8.781, 2.662, 9.276], [3.625, 3.045, 10.375], [3.7, 4.014, 5.821], [5.743, 8.587, 9.1], [6.646, 9.266, 16.511], [3.583, 8.837, 23.684], [7.08, 2.154, 25.211], [1.832, 2.467, 23.385], [7.079, 4.961, 25.149], [7.146, 6.876, 18.252], [10.583, 3.587, 23.679], [5.799, 6.684, 21.338], [10.587, 3.67, 21.565], [3.58, 2.154, 25.206], [5.432, 10.111, 20.852], [9.856, 11.285, 20.218], [7.084, 10.214, 25.158], [7.084, 8.838, 23.688], [10.421, 9.013, 21.654], [3.66, 9.117, 21.585], [5.333, 11.502, 24.783], [9.214, 4.724, 18.922], [1.834, 11.504, 24.781], [10.422, 6.11, 21.057], [5.332, 2.468, 23.391], [10.583, 7.402, 25.209], [7.078, 7.4, 25.211], [8.836, 10.246, 23.206], [11.034, 3.815, 17.75], [1.832, 7.72, 23.389], [8.852, 4.698, 21.014], [2.366, 3.057, 17.076], [3.581, 7.4, 25.204], [5.332, 7.721, 23.389], [3.579, 4.961, 25.144], [8.832, 7.722, 23.396], [4.686, 2.634, 18.992], [5.326, 4.99, 23.194], [1.83, 6.25, 24.774], [4.668, 11.373, 16.83], [1.832, 10.241, 23.203], [10.158, 2.117, 17.74], [12.199, 4.883, 21.065], [5.328, 6.251, 24.775], [7.081, 3.586, 23.682], [12.04, 9.452, 19.661], [1.973, 10.092, 12.468], [8.834, 11.504, 24.787], [7.173, 3.543, 21.541], [3.581, 3.586, 23.675], [8.625, 10.107, 21.05], [3.586, 10.212, 25.153], [10.581, 4.962, 25.148], [1.827, 4.992, 23.19], [10.84, 7.797, 20.136], [10.834, 10.928, 18.486], [2.401, 10.619, 21.085], [12.132, 4.543, 19.192], [8.83, 4.995, 23.196], [8.832, 2.472, 23.398], [10.584, 10.213, 25.161], [7.596, 6.254, 21.11], [9.373, 10.024, 17.321], [8.83, 6.252, 24.78], [8.501, 5.565, 17.249], [5.225, 2.94, 20.88], [6.785, 8.682, 21.56], [10.587, 2.155, 25.208], [5.609, 5.585, 18.353], [3.504, 3.837, 21.562], [11.68, 7.312, 18.167], [3.767, 8.442, 17.308], [5.502, 4.924, 20.175], [5.341, 10.244, 23.201], [6.774, 4.609, 17.022], [10.584, 8.84, 23.689], [8.077, 8.707, 17.695], [11.622, 8.782, 15.35], [3.193, 1.701, 18.035], [4.128, 10.358, 19.207], [4.876, 7.311, 19.628], [2.962, 7.21, 18.643], [3.716, 5.79, 17.699], [5.094, 9.755, 17.623], [10.323, 7.808, 11.275], [3.091, 4.679, 14.792], [6.959, 11.341, 21.027], [1.998, 1.557, 19.577], [6.552, 9.634, 18.958], [2.339, 6.844, 20.473], [8.963, 7.451, 16.614], [10.081, 4.771, 16.327], [9.047, 8.626, 19.51], [7.682, 1.839, 15.871], [1.985, 10.887, 17.281], [4.121, 11.705, 21.332]]}, "run_times": ["melt and quench of 2 cells with the learned potential PET-MAD, 64 runs (164 atoms): 2,175 to 7,073 s each on 4 vCPUs (AMD EPYC, Intel Xeon).", "r²SCAN relaxation, 127 runs (164 atoms): 113 to 1,420 s each on 16 vCPUs (AMD EPYC, Intel Xeon).", "HSE06 single point, 4 runs (164 atoms): 481 to 994 s each on 16 vCPUs (AMD EPYC, Intel Xeon)."]}